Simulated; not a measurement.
{"formula": "Ba2CdAs2", "space_group": "Cmc2_1", "property": "piezoelectric response", "method": {"name": "r²SCAN+rVV10, from the Berry phases and stresses of strained cells, the Born charges and the vibrations at Γ, at 0 K, with the response to a field in r²SCAN", "program": "dft", "known_error": "In our tests of r²SCAN on three crystals like wurtzite, d₃₃ was 2 to 20% from the measured one, and a soft crystal's coefficients, or those whose electrons' and atoms' parts largely cancel, can be much further off."}, "notes": ["The coefficients are the independent ones of one domain, in Voigt's notation, with x along a and y in the plane of a and b. e is for a held strain, and d for a free crystal. Both change sign in the inverted crystal."], "caution": "The crystal's structure or ground state is in some doubt; see the notes after the results.", "values": {"largest_longitudinal_e_C_per_m2": 0.51, "largest_longitudinal_d_pC_per_N": 17.7, "largest_shear_d_pC_per_N": 29.0, "size_of_hydrostatic_d_pC_per_N": 1.9, "largest_longitudinal_g_mV_m_per_N": 106, "largest_thickness_coupling_k2_percent": 3.1, "largest_shear_thickness_coupling_k2_percent": 7.8, "largest_clamped_film_e31f_C_per_m2": 0.7, "largest_harvesting_figure_GPa": 3.2, "e_C_per_m2": {"e15": -0.07, "e24": -0.38, "e31": -0.01, "e32": -0.43, "e33": 0.51}, "d_pC_per_N": {"d15": -2.4, "d24": -19.1, "d31": -1.4, "d32": -14.5, "d33": 17.7}, "elastic_constants_GPa": {"C11": 83.7, "C12": 26.0, "C13": 27.3, "C22": 62.7, "C23": 29.0, "C33": 54.9, "C44": 19.7, "C55": 30.2, "C66": 30.6}}, "structure": {"cell": {"a": 4.596, "b": 17.388, "c": 8.071}, "sites": [["Ba", "4a", 0, 0.0388, 0], ["Ba", "4a", 0, 0.204, 0.335], ["Cd", "4a", 0, 0.406, 0.1481], ["As", "4a", 0, 0.1715, 0.7277], ["As", "4a", 0, 0.4403, 0.8001]], "relaxed_in": "r²SCAN+rVV10", "starting_structure": "a measured one from the Crystallography Open Database"}, "ground_state": {"method": "r²SCAN+rVV10", "program": "dft", "energy_above_hull_meV_per_atom": 0, "magnetic_order": "none"}, "notes_on_the_results": {"notes": ["The longitudinal e is largest in size along c, at +0.51 C/m². Of that, +0.12 comes from the electrons with the atoms held, and +0.39 from the atoms' shifts, to which the vibration at 143 cm⁻¹ (81% As and 12% Ba, by kinetic energy) gives +0.21.", "A plate's most nearly longitudinal thickness vibration has a coupling k² of up to 3.1%, with the plate's normal along c. Along it, the static permittivity with the cell held is 17.0, and the stiffness against stretching is 55 GPa. A shear thickness vibration's k² is up to 7.8%, with the normal along (x, y, z) = (0.00, 0.51, 0.86). Its motion is along (x, y, z) = (0.00, 0.82, −0.58), with an e of 0.45 C/m² in size and a stiffness at zero field of 15.7 GPa. The static permittivity along that normal is 17.3.", "In a film that its substrate holds in the plane, the transverse coefficient e₃₁,f, which is the charge on its faces for a stretch in the plane, is up to 0.70 C/m² in size, with the film's normal along c. With that normal, e₃₁,f is −0.70 C/m² for a stretch along (x, y, z) = (0.00, 1.00, 0.00), against −0.26 for one across that. Of the −0.70, −0.07 comes from the electrons with the atoms held, and −0.63 from the atoms' shifts, to which the vibration at 135 cm⁻¹ (75% As and 19% Ba, by kinetic energy) gives −0.39. The harvesting figure e₃₁,f²/ε is up to 3.2 GPa, with the normal along c, where the film's relative permittivity is 17.6.", "In size, the largest longitudinal d is 17.7 pC/N, along c. The largest voltage coefficient g of a plate with electrodes on its faces, which is d over the free crystal's permittivity, both along its normal, is 106 mV m/N, along c. The largest shear coefficient of any cut is 29.0 pC/N in size, with the field along (x, y, z) = (0.00, 0.52, 0.85), and the shear in a plane that contains the field. The hydrostatic coefficient, which is the polarisation that an equal pressure on all sides gives, is 1.9 pC/N in size. For a field along the polar axis, in whichever sense gives the larger result, the least of the three principal strain coefficients is −14.5 pC/N.", "The remaining notes are on the crystal's structure and ground state.", "Learned potentials relaxed some other structures of this formula and put them higher, and DFT didn't calculate them, so one may still be lower.", "At its size, the gap in r²SCAN+rVV10 is typically 20 to 40% too narrow, by our tests, and can be under half the real one."]}, "run_times": {"this_property": ["r²SCAN+rVV10 finite-difference Γ-point phonons with their ground state (10 atoms, 144 k-points): 2.1 min on 16 vCPUs (AMD EPYC).", "r²SCAN DFPT permittivity and Born charges with their ground state (10 atoms, 144 k-points, 864-point k-mesh for the density and further k-points of its own for the field's response): 1.8 min on 16 vCPUs (AMD EPYC).", "r²SCAN+rVV10 single point with Berry-phase polarisation, 7 runs (10 atoms, 600 k-points): 26 to 76 s each on 16 vCPUs, summing to 5.4 min.", "Together these used 2.5 vCPU-hours."]}}